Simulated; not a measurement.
{"formula": "NaLiGeBr4", "space_group": "Imma", "property": "electric field gradients and quadrupole couplings", "method": {"name": "r²SCAN+rVV10", "program": "dft", "known_error": "In our tests on 74 crystals, 83 quadrupole couplings of various elements lay typically 10% from the measured ones, and within 25% four times in five, though small ones can be far off."}, "notes": ["The gradients are for atoms at rest. Vzz is the tensor's principal value of largest size. A coupling is the size of eQVzz/h, for the isotope's tabulated quadrupole moment Q (Stone, IAEA, INDC(NDS)-0833, 2021). A site's number counts its element's sites in the structure's order.", "The remaining notes are on the crystal's structure and ground state.", "The gap of a halide in r²SCAN+rVV10 is typically 25 to 35% too narrow, by our tests."], "caution": "Some of these results are doubtful; see the notes after them.", "values": {"sites": {"Na": {"Vzz_1e21_V_per_m2": 0.33, "asymmetry": 0.55, "isotope": "23Na", "quadrupole_coupling_size_MHz": 0.827, "highest_NQR_line_MHz": 0.434}, "Li": {"Vzz_1e21_V_per_m2": 0.036, "asymmetry": 0.88, "isotope": "7Li", "quadrupole_coupling_size_MHz": 0.035, "highest_NQR_line_MHz": 0.02}, "Ge": {"Vzz_1e21_V_per_m2": -2.66, "asymmetry": 0.17, "isotope": "73Ge", "quadrupole_coupling_size_MHz": 12.6, "highest_NQR_line_MHz": 2.1}, "Br1": {"Vzz_1e21_V_per_m2": 15.2, "asymmetry": 0.44, "Vzz_axis": "at 46° to its shortest bond (to Li)", "isotope": "79Br", "quadrupole_coupling_size_MHz": 114, "highest_NQR_line_MHz": 58.7}, "Br2": {"Vzz_1e21_V_per_m2": -14.8, "asymmetry": 0.24, "Vzz_axis": "towards a neighbouring Na", "isotope": "79Br", "quadrupole_coupling_size_MHz": 110, "highest_NQR_line_MHz": 55.6}}}, "structure": {"cell": {"a": 8.086, "b": 8.17, "c": 11.615}, "sites": [["Na", "4c", 0.25, 0.25, 0.25], ["Li", "4e", 0, 0.25, 0.6401], ["Ge", "4a", 0, 0, 0], ["Br", "8h", 0, 0.002, 0.2398], ["Br", "8i", 0.2442, 0.25, 0.9981]], "relaxed_in": "r²SCAN+rVV10", "starting_structure": "a calculated one from the Alexandria database"}, "ground_state": {"method": "r²SCAN+rVV10", "program": "dft", "energy_above_hull_meV_per_atom": 28, "magnetic_order": "none"}, "notes_on_the_results": {"notes": ["By Löwdin's projections, Br1's p orbital along the axis of Vzz holds 1.75 electrons, and the two across it 1.92 each on average; Br2's p orbital along the axis of Vzz holds 1.92 electrons, and the two across it 1.76 each on average. These counts move charge from anions to cations, so they compare only between sites with like neighbours, and to about 0.03 electron. In our tests an imbalance of under 0.2 electron followed the gradient poorly.", "Where the asymmetry is near 1, Vzz's sign and axis say little."]}, "run_times": {"this_property": ["r²SCAN+rVV10 single point with electric field gradients (14 atoms, 5×5×5 k-mesh): 11 s on 16 vCPUs (Intel Xeon).", "r²SCAN+rVV10 single point (14 atoms, 5×5×5 k-mesh): 14 s on 16 vCPUs (Intel Xeon).", "Together these used 6.7 vCPU-minutes."]}}